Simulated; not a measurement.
{"formula": "LiNpBr6", "space_group": "R-3", "property": "Bader charges", "method": {"name": "r²SCAN+U (U = 1 eV on Np), with Bader's analysis of the density", "program": "our DFT code", "known_error": "In our tests on over 100 crystals, our DFT code's and VASP's mean charges of an element differed by 0.01 e in the median, and by about 0.3 e at most, in perchlorates, where our DFT code's match a calculation with all the electrons."}, "notes": ["A Bader charge is not an oxidation state: in a salt it's usually smaller, and in an alloy it also counts how the atoms share the space.", "Our own script averages the atoms' charges, and gives any maximum of the density on a bond between two like atoms of a non-metal or metalloid to those atoms.", "The values leave out spin–orbit coupling.", "The remaining notes are on the crystal's structure and ground state.", "The ground state's moments on neptunium are the spins alone, without the orbital moments that spin–orbit coupling brings. The real moments on neptunium, and their order, may be quite different, or they may vanish.", "With spin–orbit coupling a gap in r²SCAN+U is usually too narrow, so it needn't be nearer the real one than the gap without.", "r²SCAN+U can choose the wrong magnetic order, or give one to a crystal that really has none."], "values": {"mean_charges_e": {"Li": 0.92, "Np": 2.17, "Br": -0.52}, "mean_basin_volumes_Å3": {"Li": 4.1, "Np": 18.6, "Br": 38.2}}, "structure": {"cell": {"a": 6.798, "c": 18.956}, "sites": [["Li", "3a", 0, 0, 0], ["Np", "3b", 0, 0, 0.5], ["Br", "18f", 0.0093, 0.3477, 0.25]], "relaxed_in": "r²SCAN+U (U = 1 eV on Np)", "starting_structure": "a calculated one from the Open Quantum Materials Database"}, "ground_state": {"method": "r²SCAN+U", "program": "our DFT code", "energy_above_hull_meV_per_atom": 91, "magnetic_order": "antiferromagnetic"}, "run_times": {"this_property": ["Our DFT code, r²SCAN+U single point with Bader charges (16 atoms, 100 k-points, spin-polarised): 63 s on 16 vCPUs (Intel Xeon)."]}}